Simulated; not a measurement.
{"formula": "K6MnTe4", "space_group": "P6_3mc", "property": "infrared spectrum", "method": {"name": "r²SCAN+rVV10, from the harmonic vibrations at Γ and the Born charges, with those charges from Berry phases, and with the electronic permittivity in HSE06", "program": "dft", "known_error": "In our tests of r²SCAN on 200 measured infrared and Raman lines of 41 crystals, half of the frequencies were within 1.6% and nine in ten within 7%, soft ones worst, but no intensity was compared with a measurement; none of those tests was on a magnet."}, "notes": ["In our tests HSE06's electronic permittivity was 5% below the measured one in MnO, and 7 to 25% below PBEsol+U's in four oxides.", "By symmetry, the optical modes are 11E2, seen in Raman spectra alone; 7A1 + 10E1, seen in both Raman and infrared spectra; and 3A2 + 8B1 + 3B2, seen in neither.", "Only a few kinds of bond are examined in naming a mode's motion, so it may also stretch others.", "The lines are at their harmonic, transverse frequencies. Stability away from Γ wasn't calculated. Intensities are areas, averaged over directions and for a mole of the formula as it's written. A relative one has the largest as 100, and is null where symmetry forbids the line. Brackets give the direction of the field that is absorbed. Only the main shares of the kinetic energy are given.", "The values leave out spin–orbit coupling.", "The remaining notes are on the crystal's structure and ground state.", "Without a U, the gap in r²SCAN+rVV10 of a compound with moments on an open d shell can be several times too narrow.", "r²SCAN+rVV10 can choose the wrong magnetic order, or give one to a crystal that really has none."], "structure": {"cell": {"a": 10.932, "c": 8.241}, "sites": [["K", "6c", 0.1481, 0.8519, 0], ["K", "6c", 0.4767, 0.5233, 0.3123], ["Mn", "2b", "1/3", "2/3", 0.6938], ["Te", "2b", "1/3", "2/3", 0.0299], ["Te", "6c", 0.194, 0.806, 0.5916]], "relaxed_in": "r²SCAN+rVV10", "starting_structure": "a measured one from the Crystallography Open Database"}, "values": {"infrared_active_lines": 17, "strongest_line_cm-1": 114, "its_intensity_km_per_mol": 200, "total_intensity_km_per_mol": 977, "highest_polar_longitudinal_frequency_cm-1": 189, "lines": [{"frequency_cm-1": 41, "symmetry": "E2", "relative_intensity": null, "raman_active": true, "kinetic_energy": "Te 68%, K 30%"}, {"frequency_cm-1": 49, "symmetry": "E2", "relative_intensity": null, "raman_active": true, "kinetic_energy": "Te 77%"}, {"frequency_cm-1": 50, "symmetry": "E1 (⊥ c)", "relative_intensity": 0, "raman_active": true, "kinetic_energy": "Te 68%, K 32%", "motion": "turns MnTe₄ groups"}, {"frequency_cm-1": 50, "symmetry": "B1", "relative_intensity": null, "raman_active": false, "kinetic_energy": "Te 73%, Mn 15%", "motion": "shifts MnTe₄ groups"}, {"frequency_cm-1": 54, "symmetry": "A2", "relative_intensity": null, "raman_active": false, "kinetic_energy": "Te 87%", "motion": "turns MnTe₄ groups"}, {"frequency_cm-1": 57, "symmetry": "B2", "relative_intensity": null, "raman_active": false, "kinetic_energy": "Te 88%", "motion": "turns MnTe₄ groups"}, {"frequency_cm-1": 60, "symmetry": "E2", "relative_intensity": null, "raman_active": true, "kinetic_energy": "Te 73%, K 22%"}, {"frequency_cm-1": 63, "symmetry": "E1 (⊥ c)", "relative_intensity": 0, "raman_active": true, "kinetic_energy": "Te 65%, K 30%", "motion": "bends MnTe₄ groups"}, {"frequency_cm-1": 73, "symmetry": "B1", "relative_intensity": null, "raman_active": false, "kinetic_energy": "Te 69%, K 26%", "motion": "bends MnTe₄ groups"}, {"frequency_cm-1": 75, "symmetry": "E2", "relative_intensity": null, "raman_active": true, "kinetic_energy": "K 70%, Te 29%"}, {"frequency_cm-1": 76, "symmetry": "A1 (∥ c)", "relative_intensity": 10, "raman_active": true, "kinetic_energy": "Te 59%, K 25%, Mn 17%", "motion": "bends MnTe₄ groups"}, {"frequency_cm-1": 77, "symmetry": "E1 (⊥ c)", "relative_intensity": 0, "raman_active": true, "kinetic_energy": "Te 84%", "motion": "bends MnTe₄ groups"}, {"frequency_cm-1": 82, "symmetry": "E2", "relative_intensity": null, "raman_active": true, "kinetic_energy": "K 71%, Te 28%"}, {"frequency_cm-1": 82, "symmetry": "A1 (∥ c)", "relative_intensity": 26, "raman_active": true, "kinetic_energy": "K 70%, Te 30%"}, {"frequency_cm-1": 84, "symmetry": "E1 (⊥ c)", "relative_intensity": 0, "raman_active": true, "kinetic_energy": "K 68%, Te 32%"}, {"frequency_cm-1": 86, "symmetry": "B1", "relative_intensity": null, "raman_active": false, "kinetic_energy": "K 89%"}, {"frequency_cm-1": 94, "symmetry": "B2", "relative_intensity": null, "raman_active": false, "kinetic_energy": "K 99%"}, {"frequency_cm-1": 96, "symmetry": "E2", "relative_intensity": null, "raman_active": true, "kinetic_energy": "K 57%, Te 43%"}, {"frequency_cm-1": 96, "symmetry": "E1 (⊥ c)", "relative_intensity": 68, "raman_active": true, "kinetic_energy": "K 81%, Te 19%"}, {"frequency_cm-1": 96, "symmetry": "A1 (∥ c)", "relative_intensity": 5, "raman_active": true, "kinetic_energy": "K 87%"}, {"frequency_cm-1": 99, "symmetry": "A2", "relative_intensity": null, "raman_active": false, "kinetic_energy": "K 100%"}, {"frequency_cm-1": 100, "symmetry": "E2", "relative_intensity": null, "raman_active": true, "kinetic_energy": "K 82%, Te 18%"}, {"frequency_cm-1": 105, "symmetry": "A1 (∥ c)", "relative_intensity": 8, "raman_active": true, "kinetic_energy": "K 92%"}, {"frequency_cm-1": 106, "symmetry": "E2", "relative_intensity": null, "raman_active": true, "kinetic_energy": "K 76%, Te 24%"}, {"frequency_cm-1": 108, "symmetry": "B1", "relative_intensity": null, "raman_active": false, "kinetic_energy": "Te 67%, K 32%"}, {"frequency_cm-1": 110, "symmetry": "E1 (⊥ c)", "relative_intensity": 24, "raman_active": true, "kinetic_energy": "K 80%"}, {"frequency_cm-1": 111, "symmetry": "B1", "relative_intensity": null, "raman_active": false, "kinetic_energy": "K 71%, Te 29%"}, {"frequency_cm-1": 114, "symmetry": "E1 (⊥ c)", "relative_intensity": 100, "raman_active": true, "kinetic_energy": "K 75%, Te 22%"}, {"frequency_cm-1": 115, "symmetry": "A1 (∥ c)", "relative_intensity": 51, "raman_active": true, "kinetic_energy": "Te 54%, K 45%"}, {"frequency_cm-1": 120, "symmetry": "E1 (⊥ c)", "relative_intensity": 5, "raman_active": true, "kinetic_energy": "K 95%"}, {"frequency_cm-1": 123, "symmetry": "A1 (∥ c)", "relative_intensity": 27, "raman_active": true, "kinetic_energy": "Te 51%, K 48%"}, {"frequency_cm-1": 124, "symmetry": "E2", "relative_intensity": null, "raman_active": true, "kinetic_energy": "K 86%"}, {"frequency_cm-1": 131, "symmetry": "B1", "relative_intensity": null, "raman_active": false, "kinetic_energy": "K 94%"}, {"frequency_cm-1": 137, "symmetry": "B1", "relative_intensity": null, "raman_active": false, "kinetic_energy": "K 68%, Te 30%"}, {"frequency_cm-1": 141, "symmetry": "A2", "relative_intensity": null, "raman_active": false, "kinetic_energy": "K 87%"}, {"frequency_cm-1": 145, "symmetry": "E2", "relative_intensity": null, "raman_active": true, "kinetic_energy": "K 91%"}, {"frequency_cm-1": 149, "symmetry": "B2", "relative_intensity": null, "raman_active": false, "kinetic_energy": "K 89%"}, {"frequency_cm-1": 151, "symmetry": "E1 (⊥ c)", "relative_intensity": 73, "raman_active": true, "kinetic_energy": "K 90%"}, {"frequency_cm-1": 169, "symmetry": "A1 (∥ c)", "relative_intensity": 39, "raman_active": true, "kinetic_energy": "Mn 74%, Te 23%", "motion": "stretches Mn–Te antisymmetrically"}, {"frequency_cm-1": 172, "symmetry": "B1", "relative_intensity": null, "raman_active": false, "kinetic_energy": "Mn 71%, Te 20%", "motion": "stretches Mn–Te antisymmetrically"}, {"frequency_cm-1": 173, "symmetry": "E2", "relative_intensity": null, "raman_active": true, "kinetic_energy": "Mn 79%, Te 20%", "motion": "stretches Mn–Te antisymmetrically"}, {"frequency_cm-1": 182, "symmetry": "E1 (⊥ c)", "relative_intensity": 52, "raman_active": true, "kinetic_energy": "Mn 72%, Te 18%", "motion": "stretches Mn–Te antisymmetrically"}]}, "ground_state": {"method": "r²SCAN+rVV10", "program": "dft", "energy_above_hull_meV_per_atom": 0, "magnetic_order": "antiferromagnetic"}, "notes_on_the_results": {"notes": ["The Born charges, as means over directions and each element's atoms, are 1.03 for K, 1.51 for Mn and −1.93 for Te. A line's dipole needn't follow from the mean Born charges, since their principal values run from 0.68 to 1.37 for K and from −2.50 to −1.60 for Te.", "The remaining notes are on the crystal's structure and ground state.", "The spins lie 7.5 Å or more apart and hardly couple, so they would be paramagnetic at all but the lowest temperatures."]}, "run_times": {"this_property": ["r²SCAN+rVV10 finite-difference Γ-point phonons with their ground state (22 atoms, 36 k-points, spin-polarised): 21 min on 16 vCPUs (AMD EPYC).", "r²SCAN+rVV10 single point with Berry-phase polarisation, 17 runs (22 atoms, 36 k-points, spin-polarised): 27 to 59 s each on 16 vCPUs (AMD EPYC), summing to 13 min.", "HSE06 single point (22 atoms, 12 k-points, spin-polarised): 88 s on 16 vCPUs (AMD EPYC).", "HSE06 DFPT permittivity and Born charges with their ground state (22 atoms, 12 k-points, further k-points of its own for the field's response, spin-polarised): 28 min on 32 vCPUs (AMD EPYC).", "Together these used 24 vCPU-hours."]}}